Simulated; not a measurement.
{"material": "amorphous SiO₂/largely crystalline HfO₂ with an oxide layer of 50% Ce and 50% Dy", "family": "dipole layers between amorphous silica and largely crystalline hafnia", "design": {"dopant": "Ce", "codopant": "Dy", "share": 50}, "added_cations_1e14_per_cm2": {"Ce": 3.63, "Dy": 3.63}, "method": "Learned potentials made this structure. NEP89 quenched the two films, and PET-MAD relaxed them, and then, with every mass set to 25 u, melted the middle of the stack at 5000 K, held it at 3200 K for 4.5 ps, cooled it to 1400 K in 9 ps and then to 100 K, and relaxed it. r²SCAN in our DFT code at 500 eV (PAW, Γ point, dipole correction) then relaxed it for up to 12 steps, towards 0.12 eV/Å. Atoms tagged 0 stayed where the potentials put them, and those tagged 2 moved as one body. The undoped stacks' and crystalline oxides' values were calculated beforehand in our DFT code, with the same PAW files. A threshold shift is the vacuum step of a blank, which is the same stack with a layer of HfO₂, less this stack's. The learned potential is poor for open 4f shells, so it melted Y in place of Dy, and only the DFT relaxation tells the two apart. There Dy is trivalent, with its 4f electrons held in the core, so their levels are left out of the gap.", "check_against_measurements": "This method missed its check: for six elements, differences between mean shifts were 0.32 V off, where 0.25 was allowed and predicting no change gives 0.44. That supports a large change's direction, and not its size. The other quantities are unchecked. No measured shift was compared for Ce. Measured with Dy alone, in other stacks: about −0.25 V from a 1 nm cap, of which an unknown share reached the interface (Van Elshocht et al., Journal of Vacuum Science and Technology B 27, 209, 2009).", "limits": "There is no silicon channel, gate metal or fixed charge, and the layer was put at the interface by hand. The potentials have no explicit long-range electrostatics. PET-MAD's energies favour large dipoles more than r²SCAN's do, so it probably exaggerates differences between layers. The slab's free faces can set its gap. The melt's height is fixed by an assumed volume for each oxide, which the added thickness mostly repeats.", "note": "This is one small glass. Its step scatters from glass to glass by 0.6 to 1.2 V, depending on the layer, so only the mean of many is a prediction. A state's shares are as our DFT code divides it among the atoms, and another division would give other shares.", "caution": "Some of these results are doubtful; see the notes after them.", "zero_of_the_shifts": "The blank only adds HfO₂ to HfO₂, which should shift nothing, yet its vacuum step lies 0.26 ± 0.05 V from that of the stack with no layer, for an unknown cause. So the zero of these shifts is unsure by about that much, and those from the blank were mostly more negative than the measured ones.", "threshold_shift_of_all_cells_V": {"mean": -0.493, "standard_error": 0.064, "cells": 121, "mean_from_the_stack_with_no_layer": -0.224}, "r2SCAN": {"vacuum_step_hafnia_less_silica_eV": -0.127, "slab_gap_eV": 1.142, "highest_filled_state_shares": {"O": 0.95, "Si": 0.0, "Hf": 0.05, "Ce": 0.0, "Dy": 0.0}, "lowest_empty_state_shares": {"O": 0.04, "Si": 0.0, "Hf": 0.0, "Ce": 0.96, "Dy": 0.0}, "threshold_shift_V": -0.757, "largest_force_left_eV_per_angstrom": 0.071, "dopants": {"Ce": {"effective_coordination_number": 5.25, "oxygen_bond_angstrom": 2.237, "share_of_its_oxygens_on_Si": 0.14, "share_of_its_oxygens_on_Hf": 0.86}, "Dy": {"effective_coordination_number": 5.76, "oxygen_bond_angstrom": 2.294, "share_of_its_oxygens_on_Si": 0.53, "share_of_its_oxygens_on_Hf": 0.53}}, "Si_O_Si_bridges": 40, "oxygens_on_one_Si": 15, "O_O_bonds": 0}, "structure_from_the_learned_potentials": {"cell_angstrom": [10.5, 10.5, 29.0], "elements": "O Si O O O O Si O O O Si O O Si O O Si Si Si O O Si O O O Si Si O Si O O O Si O O Si Si O O Si O Si O Si O O O O Si Si O O Si O O Si O O Si O O O O O O O Si O O O Si O O O Hf O O O O O Hf O O Hf O O Hf O O O Hf O O O Hf O O O Hf O Hf O O O O O O O O O O O Hf O O Hf Hf Hf O O Hf O O Hf Hf Hf Hf Hf Hf Hf O O O Hf Hf Hf O O O O O O Hf O O O O O O O O O Ce Ce O O Dy Ce Dy Dy O O O Ce O Dy", "tags": "0100100010110011011101001011001101001001100010000001001000010111011011111122122211121122122121122121112221121222221121222221212221111111211112121111111111111111111111", "positions_angstrom": [[7.891, 5.193, 6.191], [9.346, 1.756, 10.222], [6.822, 0.282, 7.921], [1.609, 0.13, 7.872], [1.971, 1.252, 10.081], [0.536, 1.276, 5.75], [8.693, 3.921, 6.856], [8.406, 7.182, 7.893], [6.278, 8.83, 14.882], [0.491, 7.145, 7.785], [8.935, 4.616, 10.019], [7.82, 1.799, 9.73], [2.058, 3.404, 5.242], [9.74, 7.282, 8.831], [9.769, 6.06, 9.94], [7.239, 9.056, 9.754], [4.563, 2.6, 8.13], [4.17, 5.993, 13.353], [9.517, 0.672, 15.041], [3.598, 7.032, 12.181], [5.439, 8.671, 7.624], [10.157, 9.381, 11.087], [3.94, 5.146, 5.103], [1.858, 6.798, 5.512], [2.571, 7.699, 9.745], [4.308, 0.776, 5.801], [6.972, 5.779, 12.159], [1.085, 9.244, 11.844], [6.03, 9.64, 8.775], [7.02, 7.79, 5.718], [6.653, 9.661, 12.374], [6.389, 0.868, 14.284], [7.302, 1.797, 8.187], [10.111, 8.681, 9.577], [4.41, 7.724, 5.357], [0.564, 7.515, 6.189], [7.358, 8.648, 11.314], [9.622, 7.086, 5.561], [4.414, 2.258, 5.053], [3.066, 2.205, 10.852], [9.698, 0.474, 11.132], [1.221, 1.483, 8.674], [6.127, 2.892, 8.228], [3.434, 6.524, 5.839], [8.597, 10.058, 14.233], [3.928, 3.719, 7.175], [5.436, 10.142, 5.444], [4.317, 1.161, 7.393], [8.194, 6.815, 6.312], [3.628, 3.622, 5.586], [8.135, 2.38, 6.903], [2.983, 4.883, 13.412], [0.884, 2.815, 6.171], [3.536, 6.479, 7.448], [10.136, 1.505, 8.847], [1.424, 10.497, 6.25], [8.848, 4.271, 8.416], [2.868, 0.084, 5.513], [5.616, 8.594, 6.008], [9.674, 3.298, 10.724], [0.703, 9.109, 5.931], [5.545, 5.274, 12.748], [3.791, 1.306, 11.996], [4.832, 9.902, 9.819], [10.112, 3.799, 6.082], [4.016, 2.711, 9.645], [2.516, 6.545, 8.687], [1.507, 2.741, 7.687], [7.604, 4.874, 10.91], [8.924, 8.565, 11.78], [7.025, 9.896, 13.962], [2.031, 5.191, 9.281], [5.03, 2.232, 17.831], [3.271, 8.539, 19.899], [10.037, 0.63, 22.418], [8.29, 10.013, 22.131], [10.154, 0.88, 20.14], [6.538, 9.691, 23.943], [8.288, 7.29, 21.939], [8.285, 2.04, 21.932], [8.262, 7.064, 19.79], [0.282, 7.715, 14.509], [9.43, 6.208, 16.276], [4.787, 8.544, 23.52], [10.125, 6.461, 20.358], [4.645, 5.635, 18.371], [1.286, 8.546, 23.524], [1.286, 4.767, 22.134], [0.656, 3.655, 18.722], [4.786, 10.014, 22.128], [8.286, 3.291, 23.518], [7.182, 0.406, 17.516], [8.288, 4.765, 22.131], [4.36, 6.775, 14.738], [4.414, 8.555, 15.604], [3.038, 1.999, 23.887], [3.042, 7.25, 23.896], [8.05, 5.921, 13.344], [6.537, 5.879, 22.422], [3.043, 0.78, 20.229], [9.804, 6.03, 14.242], [1.29, 6.4, 18.132], [4.785, 4.766, 22.132], [6.534, 7.251, 23.891], [6.536, 1.999, 23.885], [2.912, 6.076, 20.264], [2.575, 1.792, 14.671], [4.783, 7.291, 21.936], [8.655, 1.846, 15.722], [4.785, 2.04, 21.931], [10.033, 1.998, 23.89], [1.286, 10.015, 22.131], [3.036, 0.63, 22.416], [1.284, 7.293, 21.941], [9.038, 8.437, 18.556], [6.635, 1.871, 16.279], [8.288, 8.543, 23.522], [4.344, 1.02, 13.981], [3.036, 9.692, 23.944], [1.283, 2.042, 21.934], [4.785, 3.291, 23.517], [10.038, 9.69, 23.947], [10.034, 7.248, 23.9], [2.598, 4.864, 18.537], [10.036, 5.881, 22.425], [1.322, 1.968, 19.702], [1.285, 3.293, 23.52], [6.539, 0.628, 22.416], [3.036, 5.881, 22.424], [1.403, 7.456, 19.88], [10.417, 10.194, 15.983], [2.727, 4.09, 16.721], [6.324, 0.672, 20.271], [6.373, 4.61, 18.626], [4.907, 7.407, 19.589], [3.419, 2.296, 16.534], [6.536, 4.439, 23.945], [6.667, 8.463, 19.679], [4.982, 2.624, 15.23], [3.097, 3.284, 19.694], [6.448, 6.04, 20.257], [10.036, 4.438, 23.947], [4.794, 2.032, 19.871], [3.035, 4.439, 23.947], [7.309, 3.593, 17.097], [2.334, 8.79, 16.128], [2.066, 1.357, 17.826], [3.582, 9.622, 13.661], [8.244, 5.448, 18.59], [4.256, 0.204, 16.038], [4.637, 8.309, 17.638], [10.439, 4.191, 15.106], [9.59, 4.305, 17.206], [2.974, 9.828, 18.126], [2.172, 3.364, 11.517], [6.653, 7.215, 11.474], [3.422, 9.134, 11.268], [1.234, 3.271, 13.661], [1.981, 5.644, 11.437], [1.339, 9.63, 14.226], [0.091, 1.232, 13.928], [0.334, 5.17, 12.729], [6.204, 3.389, 20.039], [8.045, 10.354, 19.258], [1.097, 9.042, 18.659], [0.122, 8.088, 16.846]]}, "structure_after_r2SCAN": {"cell_angstrom": [10.5, 10.5, 29.0], "elements": "O Si O O O O Si O O O Si O O Si O O Si Si Si O O Si O O O Si Si O Si O O O Si O O Si Si O O Si O Si O Si O O O O Si Si O O Si O O Si O O Si O O O O O O O Si O O O Si O O O Hf O O O O O Hf O O Hf O O Hf O O O Hf O O O Hf O O O Hf O Hf O O O O O O O O O O O Hf O O Hf Hf Hf O O Hf O O Hf Hf Hf Hf Hf Hf Hf O O O Hf Hf Hf O O O O O O Hf O O O O O O O O O Ce Ce O O Dy Ce Dy Dy O O O Ce O Dy", "tags": "0100100010110011011101001011001101001001100010000001001000010111011011111122122211121122122121122121112221121222221121222221212221111111211112121111111111111111111111", "positions_angstrom": [[7.891, 5.193, 6.191], [9.342, 1.768, 10.212], [6.822, 0.282, 7.921], [1.609, 0.13, 7.872], [1.919, 1.321, 10.101], [0.536, 1.276, 5.75], [8.693, 3.921, 6.856], [8.406, 7.182, 7.893], [6.265, 9.056, 14.843], [0.491, 7.145, 7.785], [8.936, 4.617, 10.01], [7.817, 1.823, 9.724], [2.058, 3.404, 5.242], [9.74, 7.282, 8.831], [9.76, 6.068, 9.934], [7.266, 9.072, 9.708], [4.563, 2.6, 8.13], [4.196, 6.104, 13.307], [9.463, 0.934, 14.783], [3.644, 7.127, 12.125], [5.439, 8.671, 7.624], [10.136, 9.391, 11.052], [3.94, 5.146, 5.103], [1.858, 6.798, 5.512], [2.551, 7.675, 9.736], [4.308, 0.776, 5.801], [6.932, 5.8, 12.051], [1.085, 9.309, 11.77], [6.03, 9.64, 8.775], [7.02, 7.79, 5.718], [6.627, 9.664, 12.284], [6.345, 1.035, 14.066], [7.302, 1.797, 8.187], [10.11, 8.69, 9.547], [4.41, 7.724, 5.357], [0.564, 7.515, 6.189], [7.355, 8.644, 11.258], [9.622, 7.086, 5.561], [4.414, 2.258, 5.053], [3.032, 2.274, 10.83], [9.646, 0.464, 11.105], [1.221, 1.483, 8.674], [6.127, 2.892, 8.228], [3.434, 6.524, 5.839], [8.573, 10.273, 14.012], [3.928, 3.719, 7.175], [5.436, 10.142, 5.444], [4.317, 1.161, 7.393], [8.194, 6.815, 6.312], [3.628, 3.622, 5.586], [8.135, 2.38, 6.903], [2.97, 5.042, 13.398], [0.884, 2.815, 6.171], [3.536, 6.479, 7.448], [10.13, 1.501, 8.834], [1.424, 10.497, 6.25], [8.848, 4.271, 8.416], [2.868, 0.084, 5.513], [5.616, 8.594, 6.008], [9.681, 3.308, 10.713], [0.703, 9.109, 5.931], [5.514, 5.312, 12.67], [3.779, 1.31, 11.886], [4.834, 9.924, 9.798], [10.112, 3.799, 6.082], [3.989, 2.745, 9.621], [2.473, 6.542, 8.651], [1.507, 2.741, 7.687], [7.569, 4.854, 10.85], [8.92, 8.535, 11.743], [6.994, 10.054, 13.836], [1.994, 5.183, 9.232], [4.95, 2.728, 17.57], [3.028, 8.726, 19.648], [9.796, 0.866, 22.116], [8.048, 10.25, 21.829], [9.938, 1.109, 19.825], [6.296, 9.928, 23.641], [8.047, 7.527, 21.637], [8.044, 2.277, 21.63], [8.005, 7.326, 19.508], [0.221, 7.999, 14.313], [9.232, 6.572, 16.022], [4.545, 8.781, 23.218], [9.871, 6.672, 20.03], [4.412, 5.83, 18.045], [1.045, 8.782, 23.222], [1.044, 5.004, 21.832], [0.453, 3.874, 18.473], [4.545, 10.251, 21.827], [8.045, 3.528, 23.216], [7.035, 0.753, 17.266], [8.046, 5.002, 21.83], [4.434, 6.902, 14.673], [4.357, 8.729, 15.452], [2.797, 2.235, 23.586], [2.8, 7.487, 23.594], [8.005, 6.01, 13.217], [6.296, 6.116, 22.121], [2.84, 1.018, 19.943], [9.753, 6.303, 14.055], [1.039, 6.565, 17.806], [4.543, 5.003, 21.83], [6.292, 7.488, 23.589], [6.294, 2.236, 23.584], [2.676, 6.265, 19.946], [2.494, 1.877, 14.484], [4.542, 7.528, 21.634], [8.566, 2.097, 15.414], [4.543, 2.277, 21.63], [9.792, 2.234, 23.589], [1.045, 10.252, 21.829], [2.795, 0.866, 22.115], [1.042, 7.53, 21.64], [8.788, 8.712, 18.276], [6.596, 2.186, 16.0], [8.047, 8.78, 23.22], [4.31, 1.152, 13.849], [2.794, 9.928, 23.642], [1.042, 2.279, 21.632], [4.544, 3.528, 23.216], [9.797, 9.927, 23.645], [9.793, 7.485, 23.598], [2.437, 5.088, 18.196], [9.795, 6.118, 22.124], [1.125, 2.192, 19.432], [1.044, 3.53, 23.218], [6.297, 0.865, 22.114], [2.794, 6.118, 22.122], [1.164, 7.626, 19.587], [10.366, 10.497, 15.765], [2.446, 4.225, 16.366], [6.066, 0.91, 19.959], [6.142, 4.798, 18.307], [4.692, 7.619, 19.349], [3.327, 2.496, 16.328], [6.294, 4.676, 23.644], [6.441, 8.723, 19.473], [4.88, 2.815, 14.964], [2.895, 3.521, 19.37], [6.204, 6.26, 19.948], [9.795, 4.675, 23.646], [4.618, 2.318, 19.604], [2.793, 4.676, 23.646], [7.268, 3.874, 16.829], [2.256, 8.989, 15.936], [1.949, 1.577, 17.567], [3.581, 9.708, 13.566], [7.952, 5.774, 18.254], [4.182, 0.424, 15.907], [4.506, 8.528, 17.462], [10.307, 4.509, 14.995], [9.472, 4.727, 17.062], [2.784, 10.028, 17.917], [2.223, 3.462, 11.537], [6.622, 7.22, 11.336], [3.415, 9.179, 11.235], [1.219, 3.532, 13.693], [2.038, 5.734, 11.369], [1.325, 9.892, 14.074], [0.045, 1.508, 13.695], [0.352, 5.363, 12.621], [6.034, 3.652, 19.802], [7.843, 10.598, 19.027], [0.868, 9.242, 18.423], [-0.081, 8.394, 16.602]]}, "notes_on_the_results": {"known_limit": "Where our DFT code holds a lanthanide's 4f shell in the core, it uses pslibrary's PAW files with an added f projector. That projector was set by agreement with VASP, so a repeat in VASP isn't wholly independent. "}, "run_times": ["melt and quench of 2 cells with the learned potential PET-MAD, 64 runs (166 atoms): 2,069 to 6,482 s each on 4 vCPUs (AMD EPYC, Intel Xeon).", "r²SCAN relaxation in our DFT code, 128 runs (166 atoms): 449 to 12,205 s each on 16 vCPUs (AMD EPYC, Intel Xeon).", "HSE06 single point in our DFT code, 3 runs (166 atoms): 586 to 864 s each on 16 vCPUs (AMD EPYC, Intel Xeon)."]}